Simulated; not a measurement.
{"formula": "SrAu2Sn2", "space_group": "P4/nmm", "property": "surface energy and work function", "of": {"face": "(1 0 0)", "termination": "SrAu2Sn2, with SrAu2Sn2 at 2.36 Å beneath it as cut"}, "method": {"name": "r²SCAN on a slab", "program": "dft", "known_error": "In our r²SCAN tests, work functions were 0.2 eV too low on average and up to 0.7 (37 faces of 16 crystals), and five elements' mean surface energies within 21% of measurement; compounds' are untested."}, "notes": ["The surface stress is rough: in our test on one face of a metal, it went from 0.8 to 1.9 N/m with the mesh and the thickness.", "The cut breaks 11.2 Sr–Au (3.58 to 3.63 Å), 11.2 Sr–Sn (3.57 to 3.79 Å), 7.5 Au–Sn (2.76 to 2.81 Å), 3.7 Au–Au (3.34 Å) and 3.7 Sn–Sn (3.34 Å) bonds per nm², for the two new faces together.", "The slab is bare and stoichiometric. A learned potential (PET-OMat) chose its cut and starting positions, from which r²SCAN relaxed it, with its middle held. A reconstruction may have been missed, and no other thickness was tried.", "The values leave out spin–orbit coupling."], "structure": {"origin_choice": 2, "cell": {"a": 4.723, "c": 11.295}, "sites": [["Sr", "2c", 0.25, 0.25, 0.2379], ["Au", "2a", 0.75, 0.25, 0], ["Au", "2c", 0.25, 0.25, 0.6355], ["Sn", "2b", 0.75, 0.25, 0.5], ["Sn", "2c", 0.25, 0.25, 0.8729]], "relaxed_in": "r²SCAN", "starting_structure": "a calculated one from the Materials Project", "slab": {"atoms": 30, "thickness_A": 14.2, "surface_cell": {"a": 4.72, "b": 11.3, "gamma": 90.0}}}, "values": {"surface_energy_J_per_m2": 0.68, "work_function_eV": 3.97, "tensile_surface_stress_averaged_over_directions_N_per_m": 1.5, "outer_atoms_move_out_from_slab_middle_A": {"Sr": -0.23, "Au": -0.16, "Sn": {"least": 0.13, "greatest": 0.33}}}, "ground_state": {"method": "r²SCAN", "program": "dft", "energy_above_hull_meV_per_atom": 0, "magnetic_order": "none"}, "run_times": {"this_property": ["The learned potential PET-OMat, first guess at the structure, which DFT may not use (10 atoms): 9 s on 4 vCPUs (AMD EPYC).", "The learned potential PET-OMat, screening and relaxations of candidate slabs, 3 runs (at most 112 atoms): from 57 s (1 face) to 8.0 min (13 faces) on 16 vCPUs, summing to 10 min.", "r²SCAN relaxation in a fixed cell, 5 runs (cell with vacuum): from 22 s (10 atoms, 64 k-points, 4 steps) to 2.0 min (40 atoms, 18 k-points, 10 steps) on 16 vCPUs (AMD EPYC), summing to 4.8 min.", "r²SCAN single point, 6 runs: from 18 s (10 atoms, 840 k-points) to 80 s (40 atoms, 45 k-points, cell with vacuum) on 16 vCPUs (AMD EPYC), summing to 4.3 min.", "r²SCAN single point, 3 runs: from 30 s (10 atoms, 144 k-points, cell with vacuum) to 59 s (10 atoms, 864 k-points) on 4 vCPUs, summing to 2.2 min.", "Together these used 5.3 vCPU-hours.", "These runs were for 5 cuts of its faces together."]}}